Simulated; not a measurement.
{"material": "amorphous Si₈₉H₁₁ at 2.263 g/cm³", "nominal_atomic_percent": {"H": 11.0, "Si": 89.0}, "how_its_cells_were_made": "Learned potentials (NEPs) cooled 6 melts of about 109 atoms (starting temperature 2000 to 2200 K) at 4.6 to 300 K/ps, at the stated density. Of several coolings of each, the amorphous one of lowest energy was annealed by the learned potential PET-MAD. The amorphous ones were 4 from NEP89 and 2 from the NEP fitted to PBEsol. VASP, in r²SCAN+rVV10 without spin, then relaxed each glass's atoms at 0 K. Springs hindered gas molecules from forming while it was hot. The density is an input. So fast a quench leaves far more dangling bonds than a real film has, and the composition may really crystallise or unmix.", "cell": "Number 5 of 6. One cell's values scatter about the glass's.", "atoms_in_the_cell": {"H": 12, "Si": 97}, "structure": {"method": "A learned potential's quench, last relaxed in r²SCAN+rVV10 by our DFT code.", "cubic_cell_side_angstrom": 12.616, "positions_angstrom": {"H": [[0.31, 10.04, 7.9], [3.02, 10.54, 9.37], [2.73, 3.65, 9.5], [8.02, 5.9, 3.21], [4.37, 11.19, 4.1], [3.09, 4.11, 12.2], [8.63, 3.45, 11.68], [10.23, 4.58, 7.01], [4.73, 9.01, 7.81], [11.7, 7.12, 4.9], [11.78, 11.7, 4.09], [11.1, 4.95, 4.78]], "Si": [[8.44, 0.42, 10.51], [0.38, 1.99, 8.77], [9.72, 0.56, 2.41], [10.44, 6.13, 1.15], [6.36, 7.59, 1.34], [0.94, 3.68, 1.73], [8.86, 8.61, 4.34], [2.69, 5.15, 9.45], [4.56, 4.68, 6.56], [12.18, 7.61, 1.58], [3.56, 2.49, 6.54], [1.17, 2.88, 6.75], [4.4, 7.98, 0.11], [3.7, 1.66, 4.35], [7.57, 5.34, 4.53], [7.1, 12.1, 5.07], [1.4, 12.51, 2.25], [2.81, 9.4, 5.62], [8.51, 3.23, 4.05], [11.78, 5.57, 9.55], [6.89, 9.24, 10.5], [1.04, 5.97, 10.88], [9.32, 9.67, 0.82], [7.48, 10.32, 3.65], [5.13, 12.47, 3.87], [1.29, 8.29, 11.02], [7.26, 7.29, 7.52], [1.34, 7.06, 2.94], [11.61, 0.28, 7.91], [0.61, 9.31, 0.36], [7.78, 3.76, 8.73], [5.86, 9.01, 6.81], [10.22, 1.76, 11.39], [11.79, 12.41, 1.6], [10.07, 8.1, 2.43], [11.31, 10.59, 0.12], [5.48, 2.4, 11.52], [11.25, 4.01, 1.75], [5.22, 5.84, 4.65], [1.98, 4.96, 0.12], [4.73, 11.89, 12.44], [4.14, 2.76, 2.33], [1.68, 4.88, 3.72], [11.96, 8.69, 9.85], [10.3, 9.59, 5.83], [4.81, 8.12, 10.44], [2.47, 11.74, 6.27], [8.74, 6.82, 5.83], [10.49, 1.43, 6.27], [10.9, 3.7, 4.0], [4.14, 10.02, 1.15], [6.46, 11.54, 10.81], [2.3, 1.8, 1.17], [5.83, 4.68, 11.7], [2.13, 8.12, 7.49], [8.21, 11.49, 1.78], [7.84, 8.31, 12.37], [8.02, 4.59, 10.93], [5.61, 9.21, 2.86], [4.86, 5.85, 9.97], [6.1, 2.08, 1.17], [3.65, 0.48, 7.89], [1.06, 5.02, 5.93], [5.8, 12.48, 8.7], [3.03, 6.6, 1.36], [1.29, 9.22, 3.92], [3.43, 1.25, 11.73], [1.18, 11.73, 11.02], [11.2, 3.23, 9.61], [9.71, 2.46, 0.96], [8.85, 1.0, 4.63], [10.24, 7.24, 10.12], [12.15, 10.52, 4.91], [11.67, 10.94, 10.4], [2.18, 0.81, 9.75], [6.94, 11.11, 7.14], [6.17, 5.31, 8.1], [6.81, 1.8, 9.58], [2.0, 10.31, 1.95], [9.97, 11.88, 9.17], [7.79, 3.49, 1.82], [6.06, 12.48, 1.66], [4.34, 5.08, 2.61], [8.54, 8.45, 9.01], [2.73, 5.91, 7.26], [9.09, 10.31, 7.71], [9.85, 3.29, 7.67], [11.0, 7.4, 6.19], [6.32, 5.27, 1.29], [1.61, 0.56, 4.45], [12.03, 0.37, 11.99], [9.1, 6.43, 11.89], [12.39, 2.06, 5.04], [2.9, 9.05, 9.51], [4.79, 8.28, 4.86], [12.51, 7.3, 7.97], [0.35, 11.23, 6.99]]}}, "density": {"method": "It's an input.", "g_per_cm3": 2.26}, "pressure": {"method": "The static pressure at that density, in r²SCAN+rVV10 by our DFT code.", "known_error": "It was within 1.5 GPa of VASP's in 19 films. It depends on the quench, and isn't a prediction of a deposited film's stress.", "gpa": 1.8}, "thermal_conductivity": {"method": "Calculated by the harmonic theory of Allen and Feldman, in r²SCAN+rVV10 without spin, by our plane-wave PAW DFT code. That relaxed the cell's atoms again at its volume, to 0.003 eV/Å, and found its force constants by perturbation theory, at 500 eV and the k-point (¼, ¼, ¼). They were interpolated to 4×4×4 wavevectors, with the long-ranged forces of the Born charges. A mode's diffusivity sums its couplings to the others by the heat flux, and we gave that sum's delta function a Gaussian's standard deviation of 1.1 meV, which is four spacings of the lower half of the modes. The modes have Bose–Einstein statistics, and the structure is frozen at every temperature. Anharmonicity, the long free paths of sound waves, any electrons' heat and a film's interfaces are left out.", "known_error": "It failed its check, and can read far too low. For 17 films of silicon nitride, silicon and carbon at room temperature, it gave a median 0.7 of the measured value, and 0.4 to 1.0 for eight in ten. It told them apart no better than one constant does. Hydrogenated silicon came out at a third of the measured value, and a bulk diamond-like carbon at under a tenth. Three carbon films read 0.8 to 1.5 at room temperature, and 0.4 to 0.9 at 100 K.", "cautions": ["Some of these results are doubtful; see the notes after them."], "at_300_k_w_per_m_k": 0.693, "along_x_y_and_z_at_300_k_w_per_m_k": [0.7, 0.727, 0.652], "by_temperature_w_per_m_k": {"100 K": 0.422, "150 K": 0.548, "200 K": 0.621, "250 K": 0.665, "300 K": 0.693, "400 K": 0.724, "500 K": 0.74, "600 K": 0.749}, "notes_on_the_results": {"cautions": ["In this cell, halving or doubling the Gaussian changes the value at 300 K by 13%.", "In this cell, halving or doubling the Gaussian changes the value at 100 K by 19%."]}}, "dielectric_response": {"method": "Perturbation theory in r²SCAN+rVV10 by our DFT code, on a shifted 2×2×2 mesh, with the ions' part from the harmonic modes at Γ. One soft mode can dominate that part in a cell.", "known_error": "These weren't checked against measurements, and defect levels in a quenched cell's gap can inflate them. In 16 cells the electronic constant was a median 7% above that of a method in VASP, and the static one 11%.", "electronic_dielectric_constant": 15.7, "static_dielectric_constant": 16.6, "mean_born_charges_e": {"H": -0.69, "Si": 0.09}}, "run_times": ["r²SCAN+rVV10 relaxation, perturbation theory with a field and Allen–Feldman sums in our DFT code (109 atoms): 1,754 s on 16 vCPUs (AMD EPYC)."]}